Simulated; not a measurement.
{"formula": "C16H12Cl2N2S3", "space_group": "C2/c", "property": "refractive index and optical absorption", "method": {"name": "r²SCAN+rVV10 by independent particles, moved to HSE06's gap, without excitons, local fields, phonons or spin–orbit coupling", "program": "dft", "known_error": "In our tests on three crystals of molecules or rare-gas atoms the refractive index was 6 to 9% too high, partly because their relaxed cells are denser than the measured ones."}, "notes": ["The onsets rest on HSE06's gap, which is too narrow in such crystals, and leave out excitons, which lower a real edge and so take back much of that error, or reverse it. In our two tests, that gap lay 0.3 and 0.4 eV above the measured edge of absorption.", "Coordinates of k are in the reciprocal axes of the conventional cell.", "The remaining notes are on the crystal's structure and ground state.", "In a crystal of molecules, the gap in r²SCAN+rVV10 was typically 35 to 45% narrower than by G₀W₀ in our tests."], "structure": {"cell": {"a": 17.132, "b": 5.58, "c": 17.258, "beta": 91.77}, "sites": [["C", "8f", 0.02, 0.0953, 0.3166], ["C", "8f", 0.0858, 0.228, 0.9221], ["C", "8f", 0.1672, 0.2291, 0.8922], ["C", "8f", 0.1799, 0.2494, 0.1596], ["C", "8f", 0.1894, 0.41, 0.8416], ["C", "8f", 0.2028, 0.4295, 0.1096], ["C", "8f", 0.2218, 0.0567, 0.9168], ["C", "8f", 0.2344, 0.0794, 0.1838], ["H", "8f", 0.0495, 0.3649, 0.8936], ["H", "8f", 0.0861, 0.2636, 0.9844], ["H", "8f", 0.1207, 0.2456, 0.1793], ["H", "8f", 0.1466, 0.4578, 0.3224], ["H", "8f", 0.2054, 0.0856, 0.4559], ["H", "8f", 0.2173, 0.0619, 0.7229], ["N", "8f", 0.0122, 0.3118, 0.2877], ["S", "4e", 0, 0.8676, 0.25], ["S", "8f", 0.0362, 0.0602, 0.4154], ["Cl", "8f", 0.1339, 0.3578, 0.5792]], "relaxed_in": "r²SCAN+rVV10", "starting_structure": "a measured one from the Crystallography Open Database"}, "values": {"refractive_index_at_long_wavelengths": 1.87, "electronic_permittivity": 3.5, "refractive_index_at_589_nm": 1.93, "refractive_index_at_589_nm_by_polarisation": {"at 12° from a": 1.9, "along b": 1.93, "at 14° from c": 1.96}, "birefringence_at_long_wavelengths": 0.037, "birefringence_at_589_nm": 0.061, "abbe_number": 19, "onset_of_direct_absorption_at_1_per_μm_eV": 3.81, "onset_above_band_gap_eV": 0.06, "onset_of_direct_absorption_at_10_per_μm_eV": 3.85, "direct_absorption_at_589_nm_per_μm": 0, "efficiency_of_an_ideal_solar_cell_0.5_μm_thick_by_direct_absorption_percent": 0.2}, "ground_state": {"method": "r²SCAN+rVV10", "program": "dft", "energy_above_hull_meV_per_atom": 303, "magnetic_order": "none"}, "notes_on_the_results": {"notes": ["Every transition is moved up by 0.78 eV, which makes the least direct gap 3.81 eV, as in HSE06. The band gap in HSE06 is 3.76 eV, and without phonons nothing is absorbed between the two.", "The transition across r²SCAN+rVV10's least direct gap, at the zone-boundary point k = (1, 0, 0), is allowed: its Kane energy 2|p|²/m is 1.32 eV, as a mean over polarisations.", "Some polarisation reaches 1 per μm at 3.81 eV, and at 4.46 eV all of them do, a spread of 0.65 eV. The first polarisation lies nearly perpendicular to the ab plane and the last along b, 90° apart.", "Up to 11 eV, the mean ε₂, smoothed by 0.1 eV, has peaks of 1.9 at 4.0 eV, 5.8 at 5.8 eV, 2.0 at 7.7 eV and 1.7 at 8.7 eV."]}, "run_times": {"this_property": ["HSE06 single point with band energies (70 atoms, 15 k-points, bands at 5 k-points): 47 s on 32 vCPUs (Intel Xeon).", "r²SCAN+rVV10 single point with independent-particle optics (70 atoms, 24 k-points, 305 bands, k·p interpolation between the k-points): 90 s on 16 vCPUs (Intel Xeon).", "r²SCAN+rVV10 single point with independent-particle optics (70 atoms, 24 k-points, 1 k-point for the optics, 103 empty bands): 34 s on 16 vCPUs (Intel Xeon).", "Together these used 58 vCPU-minutes."]}}